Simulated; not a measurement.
{"material": "Rh on diamond(001)", "family": "contacts to diamond", "design": {"semiconductor": "diamond", "face": "(001)", "contact": "Rh", "termination": null}, "name": "Rh on diamond(001)", "semiconductor": "diamond", "semiconductor_face": "(001)", "contact": "Rh", "contact_structure": "fcc", "contact_space_group": "Fm-3m", "spin": "none, so any magnetic order is left out", "terminating_element": null, "segregated_element": null, "method": "Periodic cells of alternating semiconductor and contact, each with two interfaces and its own orientation of the contact, which takes the strain. The learned potential PET-MAD chose each cell's endings and arrangement. Our DFT code then relaxed all but the semiconductor's middle in r²SCAN (PAW, 480 eV). A barrier joins r²SCAN's Fermi level to the bulk's HSE06 band edges through the electrostatic potential in that middle, with spin–orbit coupling in the valence edge. It and the interface energy are means of the cell's two interfaces. The interface energy is against the bulk semiconductor and the strained contact, whose strain energy is the learned potential's, at the chemical potentials given, which are in the middle of any range that is left free, and against the pure element for any added atoms. That with no reservoir has each cell at the potentials that favour it least, of those that the two crystals allow. A relaxation has settled once its forces are under 0.12 eV/Å and the next step promises under 0.03 eV, or once they are under 0.35 eV/Å and two steps have gained under 0.03 eV.", "check_against_measurements": {"summary": "This method failed its comparison with measurements on such contacts. Against published hole barriers of 38 contacts on bare or terminated diamond, it was 0.62 eV off (root mean square), and 0.31 eV too high on average. The difference between two contacts or terminations was 0.66 eV off, which ties with the 0.67 eV of predicting none. Compounds and interface energies are unchecked. That comparison came before terminated faces were made to keep their order, and a rerun of most of those cases was no better. The calculated gap is 5.30 eV, against a measured 5.47 (as quoted by Baumann and Nemanich, Journal of Applied Physics 83, 2072, 1998). So these values are this method's, and aren't known to be a real contact's.", "properties": {}}, "notes": ["every interface is clean and at 0 K; the search lets the outer 3 to 4 Å of each crystal mix, which for a reactive metal can take up most or all of the contact, as that may be only 11 Å thick", "the search is short and can miss the lowest arrangement, and the barriers have no image lowering or band bending", "the k-mesh is shifted to leave out the zone's centre, so states at a band's very edge aren't sampled; a negative barrier means that the Fermi level lies in the band, and its size is rough", "VASP supplied the band edges' small steps from the k-mesh to the true extrema, and the spin–orbit shift"], "electron_barrier_eV": 4.29, "hole_barrier_eV": 1.0, "hse06_band_gap_eV": 5.3, "interface_energy_J_per_m2": 3.52, "interface_energy_with_no_reservoir_J_per_m2": 3.52, "values_are": "means over the cells", "cells_without_a_result": 0, "barrier_standard_error_eV": 0.07, "barrier_standard_error_is": "from the 0.14 eV by which such a contact's cells usually scatter", "chemical_potentials_against_the_elements_eV": {"C": 0.0, "Rh": 0.0}, "cells": [{"contact_face": "(100)", "contact_strains_percent": [4.8, 4.8], "area_angstrom2": 31.7, "formula": "C89Rh32", "electron_barrier_eV": 4.33, "hole_barrier_eV": 0.97, "interface_energy_J_per_m2": 4.1, "k_mesh": [6, 6, 1], "largest_force_eV_per_angstrom": 0.312, "relaxation_settled": true, "thickest_mixed_layer_angstrom": 0.0, "contact_atoms": 32, "contact_atoms_over_3.6_angstrom_from_the_semiconductors": 19, "structure_from_the_learned_potential": {"lattice_angstrom": [[2.518, 5.035, 0.0], [-5.035, 2.518, 0.0], [1.845, 1.27, 30.85]], "species": ["Rh", "Rh", "Rh", "Rh", "Rh", "Rh", "Rh", "Rh", "C", "C", "C", "C", "C", "C", "C", "C", "C", "C", "C", "C", "C", "C", "C", "C", "C", "C", "C", "C", "C", "C", "C", "C", "C", "C", "C", "C", "C", "C", "C", "C", "C", "C", "C", "C", "C", "C", "C", "C", "C", "C", "C", "C", "C", "C", "C", "C", "C", "C", "C", "C", "C", "C", "C", "C", "C", "C", "C", "C", "C", "C", "C", "C", "C", "C", "C", "C", "C", "C", "C", "C", "C", "C", "C", "C", "C", "C", "C", "C", "C", "C", "C", "C", "C", "C", "C", "C", "C", "Rh", "Rh", "Rh", "Rh", "Rh", "Rh", "Rh", "Rh", "Rh", "Rh", "Rh", "Rh", "Rh", "Rh", "Rh", "Rh", "Rh", "Rh", "Rh", "Rh", "Rh", "Rh", "Rh", "Rh"], "cartesian_positions_angstrom": [[-2.656, 5.666, -11.121], [0.15, 4.39, -11.119], [-3.837, 3.27, -11.109], [-1.185, 1.768, -11.109], [-1.593, 3.7, -9.439], [-0.908, 6.368, -9.44], [-3.889, 4.636, -8.715], [1.388, 5.44, -8.717], [-1.246, 5.034, -7.956], [-3.769, 2.672, -7.935], [-1.252, 2.368, -7.934], [-2.485, 5.03, -7.152], [-0.009, 5.035, -7.148], [-4.97, 2.554, -7.09], [-0.054, 2.482, -7.088], [-2.51, 2.521, -7.093], [-2.54, 6.3, -6.275], [0.024, 3.771, -6.27], [-0.01, 6.282, -6.224], [-2.5, 3.789, -6.221], [0.002, 1.257, -6.194], [1.262, 3.775, -5.358], [-1.264, 6.294, -5.34], [-1.249, 3.778, -5.336], [-3.765, 3.787, -5.327], [-1.266, 1.251, -5.322], [-3.772, 5.041, -4.449], [-1.26, 2.516, -4.446], [1.256, 5.028, -4.452], [-1.256, 5.039, -4.455], [-3.779, 2.521, -4.452], [0.0, 5.036, -3.561], [-2.518, 2.518, -3.561], [-2.518, 5.036, -3.561], [0.0, 0.0, -3.561], [0.0, 2.518, -3.561], [0.0, 6.294, -2.67], [-2.518, 3.777, -2.67], [-2.518, 6.294, -2.67], [0.0, 1.259, -2.67], [0.0, 3.777, -2.67], [1.259, 3.777, -1.78], [-1.259, 1.259, -1.78], [-1.259, 3.777, -1.78], [-1.259, 6.294, -1.78], [-3.777, 3.777, -1.78], [1.259, 5.036, -0.89], [-1.259, 2.518, -0.89], [-1.259, 5.036, -0.89], [-3.777, 2.518, -0.89], [1.259, 2.518, -0.89], [-2.518, 5.036, 0.0], [0.0, 0.0, 0.0], [0.0, 2.518, 0.0], [0.0, 5.036, 0.0], [-2.518, 2.518, 0.0], [-2.518, 6.294, 0.89], [0.0, 1.259, 0.89], [0.0, 3.777, 0.89], [-2.518, 1.259, 0.89], [-2.518, 3.777, 0.89], [-1.259, 3.777, 1.78], [-1.259, 6.294, 1.78], [-3.777, 3.777, 1.78], [1.259, 3.777, 1.78], [-1.259, 1.259, 1.78], [-1.259, 5.036, 2.67], [-3.777, 2.518, 2.67], [1.259, 2.518, 2.67], [1.259, 5.036, 2.67], [-1.259, 2.518, 2.67], [0.0, 2.518, 3.561], [0.0, 5.036, 3.561], [-2.518, 2.518, 3.561], [-2.518, 5.036, 3.561], [0.0, 0.0, 3.561], [0.002, 1.265, 4.454], [-2.516, 1.257, 4.449], [0.003, 3.774, 4.448], [-2.517, 3.775, 4.449], [-2.514, 6.292, 4.451], [-1.25, 6.296, 5.335], [-3.772, 3.785, 5.338], [1.251, 3.774, 5.341], [-1.256, 1.256, 5.343], [-1.257, 3.777, 5.338], [1.258, 5.035, 6.256], [-1.251, 5.028, 6.233], [-3.78, 5.031, 6.246], [-3.77, 2.542, 6.237], [-1.258, 2.514, 6.246], [-0.002, 2.499, 7.099], [-0.01, 5.029, 7.102], [-2.516, 2.552, 7.095], [-2.507, 5.09, 7.104], [-2.507, 7.506, 7.11], [-2.397, 6.298, 8.001], [-0.267, 6.32, 8.628], [0.128, 3.755, 8.642], [-0.126, 1.21, 8.683], [-2.467, 3.827, 8.682], [-2.571, 6.293, 10.082], [-1.301, 2.513, 10.776], [-3.818, 3.782, 10.82], [-0.032, 5.044, 10.866], [-3.279, 1.903, 12.491], [-0.645, 0.547, 12.487], [-1.949, 4.503, 12.479], [0.68, 3.147, 12.486], [-0.039, 5.042, 14.289], [-2.564, 6.303, 14.373], [-1.299, 2.523, 14.252], [-3.805, 3.78, 14.334], [0.519, 3.143, 16.125], [-1.863, 4.386, 16.126], [-0.715, 0.682, 16.13], [-3.128, 1.887, 16.13], [-3.783, 3.774, 17.89], [-1.307, 2.532, 18.028], [-2.586, 6.311, 17.874], [-0.025, 5.04, 18.005]]}, "structure_relaxed_in_r2scan": {"lattice_angstrom": [[2.518, 5.035, 0.0], [-5.035, 2.518, 0.0], [1.78, 1.25, 30.69]], "species": ["Rh", "Rh", "Rh", "Rh", "Rh", "Rh", "Rh", "Rh", "C", "C", "C", "C", "C", "C", "C", "C", "C", "C", "C", "C", "C", "C", "C", "C", "C", "C", "C", "C", "C", "C", "C", "C", "C", "C", "C", "C", "C", "C", "C", "C", "C", "C", "C", "C", "C", "C", "C", "C", "C", "C", "C", "C", "C", "C", "C", "C", "C", "C", "C", "C", "C", "C", "C", "C", "C", "C", "C", "C", "C", "C", "C", "C", "C", "C", "C", "C", "C", "C", "C", "C", "C", "C", "C", "C", "C", "C", "C", "C", "C", "C", "C", "C", "C", "C", "C", "C", "C", "Rh", "Rh", "Rh", "Rh", "Rh", "Rh", "Rh", "Rh", "Rh", "Rh", "Rh", "Rh", "Rh", "Rh", "Rh", "Rh", "Rh", "Rh", "Rh", "Rh", "Rh", "Rh", "Rh", "Rh"], "cartesian_positions_angstrom": [[-2.687, 5.67, -11.082], [0.164, 4.315, -11.078], [-3.84, 3.316, -11.113], [-1.055, 1.806, -11.117], [-1.619, 3.696, -9.439], [-0.882, 6.375, -9.479], [-3.889, 4.624, -8.728], [1.377, 5.454, -8.728], [-1.252, 5.044, -7.962], [-3.78, 2.67, -7.948], [-1.25, 2.365, -7.935], [-2.49, 5.037, -7.149], [-0.02, 5.05, -7.146], [-4.971, 2.55, -7.088], [-0.054, 2.484, -7.084], [-2.516, 2.52, -7.094], [-2.546, 6.299, -6.265], [0.02, 3.777, -6.275], [-0.008, 6.291, -6.22], [-2.496, 3.791, -6.226], [0.01, 1.258, -6.197], [1.251, 3.776, -5.356], [-1.264, 6.29, -5.345], [-1.247, 3.787, -5.337], [-3.76, 3.78, -5.328], [-1.256, 1.254, -5.325], [-3.773, 5.036, -4.45], [-1.258, 2.52, -4.448], [1.254, 5.032, -4.449], [-1.259, 5.041, -4.447], [-3.777, 2.516, -4.449], [0.0, 5.036, -3.561], [-2.518, 2.518, -3.561], [-2.518, 5.036, -3.561], [0.0, 0.0, -3.561], [0.0, 2.518, -3.561], [0.0, 6.294, -2.67], [-2.518, 3.777, -2.67], [-2.518, 6.294, -2.67], [0.0, 1.259, -2.67], [0.0, 3.777, -2.67], [1.259, 3.777, -1.78], [-1.259, 1.259, -1.78], [-1.259, 3.777, -1.78], [-1.259, 6.294, -1.78], [-3.777, 3.777, -1.78], [1.259, 5.036, -0.89], [-1.259, 2.518, -0.89], [-1.259, 5.036, -0.89], [-3.777, 2.518, -0.89], [1.259, 2.518, -0.89], [-2.518, 5.036, 0.0], [0.0, 0.0, 0.0], [0.0, 2.518, 0.0], [0.0, 5.036, 0.0], [-2.518, 2.518, 0.0], [-2.518, 6.294, 0.89], [0.0, 1.259, 0.89], [0.0, 3.777, 0.89], [-2.518, 1.259, 0.89], [-2.518, 3.777, 0.89], [-1.259, 3.777, 1.78], [-1.259, 6.294, 1.78], [-3.777, 3.777, 1.78], [1.259, 3.777, 1.78], [-1.259, 1.259, 1.78], [-1.259, 5.036, 2.67], [-3.777, 2.518, 2.67], [1.259, 2.518, 2.67], [1.259, 5.036, 2.67], [-1.259, 2.518, 2.67], [0.0, 2.518, 3.561], [0.0, 5.036, 3.561], [-2.518, 2.518, 3.561], [-2.518, 5.036, 3.561], [0.0, 0.0, 3.561], [-0.004, 1.263, 4.453], [-2.515, 1.258, 4.452], [0.001, 3.772, 4.45], [-2.517, 3.778, 4.45], [-2.517, 6.293, 4.454], [-1.253, 6.301, 5.332], [-3.776, 3.781, 5.334], [1.252, 3.768, 5.344], [-1.26, 1.256, 5.347], [-1.257, 3.779, 5.334], [1.253, 5.026, 6.252], [-1.252, 5.033, 6.227], [-3.779, 5.024, 6.257], [-3.771, 2.544, 6.232], [-1.262, 2.517, 6.252], [-0.0, 2.488, 7.11], [-0.012, 5.026, 7.092], [-2.529, 2.555, 7.096], [-2.5, 5.086, 7.107], [-2.506, 7.506, 7.106], [-2.345, 6.299, 7.966], [-0.303, 6.305, 8.639], [0.082, 3.766, 8.646], [-0.202, 1.214, 8.684], [-2.444, 3.806, 8.688], [-2.614, 6.269, 10.059], [-1.342, 2.505, 10.953], [-3.824, 3.734, 10.78], [-0.047, 5.053, 10.887], [-3.416, 1.851, 12.46], [-0.636, 0.456, 12.471], [-1.998, 4.575, 12.465], [0.755, 3.14, 12.421], [-0.013, 4.993, 14.243], [-2.653, 6.299, 14.476], [-1.362, 2.525, 14.02], [-3.775, 3.751, 14.278], [0.39, 3.088, 16.041], [-1.862, 4.249, 16.038], [-0.789, 0.774, 16.034], [-3.051, 1.914, 16.034], [-3.909, 3.762, 17.728], [-1.316, 2.504, 18.075], [-2.517, 6.275, 17.58], [-0.104, 5.024, 17.898]]}}, {"contact_face": "(110)", "contact_strains_percent": [-0.6, -6.3], "area_angstrom2": 38.0, "formula": "C112Rh36", "electron_barrier_eV": 4.32, "hole_barrier_eV": 0.97, "interface_energy_J_per_m2": 3.45, "k_mesh": [6, 4, 1], "largest_force_eV_per_angstrom": 0.209, "relaxation_settled": true, "thickest_mixed_layer_angstrom": 0.0, "contact_atoms": 36, "contact_atoms_over_3.6_angstrom_from_the_semiconductors": 20, "structure_from_the_learned_potential": {"lattice_angstrom": [[5.035, 0.0, 0.0], [0.0, 7.553, 0.0], [-2.518, 2.506, 29.459]], "species": ["Rh", "Rh", "Rh", "Rh", "Rh", "Rh", "Rh", "Rh", "Rh", "Rh", "Rh", "Rh", "C", "C", "C", "C", "C", "C", "C", "C", "C", "C", "C", "C", "C", "C", "C", "C", "C", "C", "C", "C", "C", "C", "C", "C", "C", "C", "C", "C", "C", "C", "C", "C", "C", "C", "C", "C", "C", "C", "C", "C", "C", "C", "C", "C", "C", "C", "C", "C", "C", "C", "C", "C", "C", "C", "C", "C", "C", "C", "C", "C", "C", "C", "C", "C", "C", "C", "C", "C", "C", "C", "C", "C", "C", "C", "C", "C", "C", "C", "C", "C", "C", "C", "C", "C", "C", "C", "C", "C", "C", "C", "C", "C", "C", "C", "C", "C", "C", "C", "C", "C", "C", "C", "C", "C", "C", "C", "C", "C", "C", "C", "C", "C", "Rh", "Rh", "Rh", "Rh", "Rh", "Rh", "Rh", "Rh", "Rh", "Rh", "Rh", "Rh", "Rh", "Rh", "Rh", "Rh", "Rh", "Rh", "Rh", "Rh", "Rh", "Rh", "Rh", "Rh"], "cartesian_positions_angstrom": [[1.271, 4.382, -11.526], [1.27, 0.661, -11.524], [3.789, 4.382, -11.526], [3.789, 0.661, -11.524], [5.047, 6.297, -10.255], [2.53, 6.297, -10.254], [2.531, 2.522, -10.133], [5.048, 2.522, -10.117], [1.268, 4.561, -8.663], [3.786, 4.56, -8.661], [3.786, 0.481, -8.663], [1.268, 0.481, -8.663], [3.774, 2.518, -7.917], [1.26, 2.52, -7.924], [2.522, 4.988, -7.125], [5.047, 4.982, -7.121], [2.528, 0.05, -7.124], [5.044, 0.058, -7.12], [2.513, 2.514, -7.07], [0.002, 2.524, -7.075], [5.041, 6.296, -6.32], [2.517, 6.295, -6.323], [2.517, 3.782, -6.205], [2.52, 1.252, -6.197], [0.0, 3.781, -6.197], [0.001, 1.265, -6.199], [3.777, 6.296, -5.38], [1.266, 6.292, -5.374], [1.259, 3.782, -5.318], [1.258, 1.252, -5.313], [3.78, 1.257, -5.317], [3.776, 3.787, -5.312], [1.26, 7.543, -4.449], [1.26, 5.038, -4.45], [3.775, 7.551, -4.458], [3.776, 5.048, -4.449], [3.781, 2.518, -4.438], [1.255, 2.52, -4.439], [2.518, 0.0, -3.561], [2.518, 2.518, -3.561], [2.518, 5.036, -3.561], [0.0, 0.0, -3.561], [0.0, 2.518, -3.561], [0.0, 5.036, -3.561], [2.518, 1.259, -2.67], [2.518, 3.777, -2.67], [2.518, 6.294, -2.67], [0.0, 1.259, -2.67], [0.0, 3.777, -2.67], [5.036, 6.294, -2.67], [3.777, 6.294, -1.78], [3.777, 1.259, -1.78], [3.777, 3.777, -1.78], [1.259, 6.294, -1.78], [1.259, 1.259, -1.78], [1.259, 3.777, -1.78], [3.777, 7.553, -0.89], [3.777, 2.518, -0.89], [3.777, 5.036, -0.89], [1.259, 7.553, -0.89], [1.259, 2.518, -0.89], [1.259, 5.036, -0.89], [0.0, 5.036, 0.0], [0.0, 0.0, 0.0], [0.0, 2.518, 0.0], [2.518, 5.036, 0.0], [2.518, 0.0, 0.0], [2.518, 2.518, 0.0], [0.0, 6.294, 0.89], [0.0, 1.259, 0.89], [0.0, 3.777, 0.89], [2.518, 6.294, 0.89], [2.518, 1.259, 0.89], [2.518, 3.777, 0.89], [1.259, 3.777, 1.78], [1.259, 6.294, 1.78], [1.259, 1.259, 1.78], [3.777, 3.777, 1.78], [3.777, 6.294, 1.78], [3.777, 1.259, 1.78], [1.259, 5.036, 2.67], [1.259, 7.553, 2.67], [1.259, 2.518, 2.67], [3.777, 5.036, 2.67], [3.777, 7.553, 2.67], [3.777, 2.518, 2.67], [2.518, 2.518, 3.561], [2.518, 5.036, 3.561], [2.518, 0.0, 3.561], [5.036, 2.518, 3.561], [5.036, 5.036, 3.561], [5.036, 0.0, 3.561], [2.516, 1.258, 4.433], [0.001, 1.261, 4.433], [0.003, 6.285, 4.446], [2.518, 6.286, 4.45], [5.032, 3.786, 4.453], [2.511, 3.787, 4.452], [3.776, 1.258, 5.314], [1.259, 1.254, 5.315], [3.78, 6.277, 5.34], [1.254, 3.782, 5.347], [1.258, 6.274, 5.344], [3.77, 3.778, 5.348], [3.78, 2.515, 6.199], [1.263, 7.543, 6.19], [1.259, 2.515, 6.193], [3.779, -0.009, 6.185], [3.774, 5.031, 6.267], [1.265, 5.028, 6.273], [2.516, 2.503, 7.077], [5.038, 2.515, 7.08], [0.001, 7.543, 7.072], [2.523, -0.013, 7.07], [5.036, 5.029, 7.206], [2.523, 5.021, 7.216], [5.043, 1.252, 7.95], [2.522, 1.243, 7.952], [5.039, 6.342, 8.007], [2.519, 6.341, 8.007], [2.524, 3.706, 8.01], [0.001, 3.717, 8.011], [1.261, 1.251, 8.803], [3.782, 1.251, 8.799], [3.781, 6.77, 9.547], [1.263, 6.77, 9.548], [3.782, 3.283, 9.551], [1.264, 3.284, 9.55], [5.052, 1.251, 11.009], [2.534, 1.251, 11.015], [2.528, 5.027, 11.134], [5.046, 5.027, 11.134], [3.79, 6.943, 12.406], [1.272, 6.943, 12.406], [3.789, 3.113, 12.408], [1.271, 3.113, 12.408], [2.529, 1.251, 13.805], [2.529, 5.028, 13.802], [5.046, 1.251, 13.804], [5.046, 5.028, 13.802], [1.27, 6.917, 15.171], [1.27, 3.14, 15.17], [3.788, 6.917, 15.171], [3.788, 3.14, 15.17], [5.046, 5.027, 16.534], [5.046, 1.252, 16.538], [2.528, 5.027, 16.535], [2.528, 1.252, 16.537]]}, "structure_relaxed_in_r2scan": {"lattice_angstrom": [[5.035, 0.0, 0.0], [0.0, 7.553, 0.0], [-2.515, 2.522, 29.45]], "species": ["Rh", "Rh", "Rh", "Rh", "Rh", "Rh", "Rh", "Rh", "Rh", "Rh", "Rh", "Rh", "C", "C", "C", "C", "C", "C", "C", "C", "C", "C", "C", "C", "C", "C", "C", "C", "C", "C", "C", "C", "C", "C", "C", "C", "C", "C", "C", "C", "C", "C", "C", "C", "C", "C", "C", "C", "C", "C", "C", "C", "C", "C", "C", "C", "C", "C", "C", "C", "C", "C", "C", "C", "C", "C", "C", "C", "C", "C", "C", "C", "C", "C", "C", "C", "C", "C", "C", "C", "C", "C", "C", "C", "C", "C", "C", "C", "C", "C", "C", "C", "C", "C", "C", "C", "C", "C", "C", "C", "C", "C", "C", "C", "C", "C", "C", "C", "C", "C", "C", "C", "C", "C", "C", "C", "C", "C", "C", "C", "C", "C", "C", "C", "Rh", "Rh", "Rh", "Rh", "Rh", "Rh", "Rh", "Rh", "Rh", "Rh", "Rh", "Rh", "Rh", "Rh", "Rh", "Rh", "Rh", "Rh", "Rh", "Rh", "Rh", "Rh", "Rh", "Rh"], "cartesian_positions_angstrom": [[1.259, 4.36, -11.521], [1.259, 0.675, -11.521], [3.777, 4.36, -11.52], [3.777, 0.675, -11.521], [5.035, 6.294, -10.285], [2.517, 6.294, -10.286], [2.519, 2.518, -10.098], [5.037, 2.518, -10.108], [1.257, 4.571, -8.698], [3.775, 4.57, -8.697], [3.775, 0.465, -8.698], [1.257, 0.464, -8.697], [3.774, 2.517, -7.922], [1.256, 2.518, -7.927], [2.514, 4.982, -7.13], [5.034, 4.98, -7.13], [2.518, 0.054, -7.13], [5.031, 0.053, -7.132], [2.513, 2.516, -7.074], [0.0, 2.519, -7.072], [5.038, 6.294, -6.325], [2.515, 6.295, -6.324], [2.517, 3.778, -6.204], [2.515, 1.256, -6.2], [-0.001, 3.781, -6.199], [-0.003, 1.254, -6.203], [3.777, 6.293, -5.386], [1.259, 6.296, -5.38], [1.26, 3.778, -5.318], [1.254, 1.261, -5.317], [3.776, 1.255, -5.317], [3.775, 3.778, -5.317], [1.259, 7.552, -4.458], [1.259, 5.04, -4.46], [3.776, 7.546, -4.461], [3.777, 5.041, -4.46], [3.778, 2.517, -4.438], [1.258, 2.519, -4.436], [2.518, 0.0, -3.561], [2.518, 2.518, -3.561], [2.518, 5.036, -3.561], [0.0, 0.0, -3.561], [0.0, 2.518, -3.561], [0.0, 5.036, -3.561], [2.518, 1.259, -2.67], [2.518, 3.777, -2.67], [2.518, 6.294, -2.67], [0.0, 1.259, -2.67], [0.0, 3.777, -2.67], [5.036, 6.294, -2.67], [3.777, 6.294, -1.78], [3.777, 1.259, -1.78], [3.777, 3.777, -1.78], [1.259, 6.294, -1.78], [1.259, 1.259, -1.78], [1.259, 3.777, -1.78], [3.777, 7.553, -0.89], [3.777, 2.518, -0.89], [3.777, 5.036, -0.89], [1.259, 7.553, -0.89], [1.259, 2.518, -0.89], [1.259, 5.036, -0.89], [0.0, 5.036, 0.0], [0.0, 0.0, 0.0], [0.0, 2.518, 0.0], [2.518, 5.036, 0.0], [2.518, 0.0, 0.0], [2.518, 2.518, 0.0], [0.0, 6.294, 0.89], [0.0, 1.259, 0.89], [0.0, 3.777, 0.89], [2.518, 6.294, 0.89], [2.518, 1.259, 0.89], [2.518, 3.777, 0.89], [1.259, 3.777, 1.78], [1.259, 6.294, 1.78], [1.259, 1.259, 1.78], [3.777, 3.777, 1.78], [3.777, 6.294, 1.78], [3.777, 1.259, 1.78], [1.259, 5.036, 2.67], [1.259, 7.553, 2.67], [1.259, 2.518, 2.67], [3.777, 5.036, 2.67], [3.777, 7.553, 2.67], [3.777, 2.518, 2.67], [2.518, 2.518, 3.561], [2.518, 5.036, 3.561], [2.518, 0.0, 3.561], [5.036, 2.518, 3.561], [5.036, 5.036, 3.561], [5.036, 0.0, 3.561], [2.516, 1.258, 4.44], [0.001, 1.259, 4.44], [-0.002, 6.284, 4.456], [2.516, 6.285, 4.454], [5.033, 3.785, 4.454], [2.517, 3.786, 4.455], [3.776, 1.261, 5.324], [1.259, 1.261, 5.327], [3.774, 6.283, 5.353], [1.257, 3.791, 5.348], [1.258, 6.284, 5.353], [3.775, 3.786, 5.353], [3.776, 2.522, 6.208], [1.257, 7.55, 6.205], [1.259, 2.526, 6.203], [3.776, -0.002, 6.203], [3.779, 5.034, 6.282], [1.259, 5.035, 6.281], [2.516, 2.527, 7.091], [5.037, 2.524, 7.089], [-0.002, 7.557, 7.09], [2.517, 0.004, 7.088], [5.037, 5.041, 7.222], [2.519, 5.042, 7.22], [5.036, 1.265, 7.96], [2.516, 1.265, 7.958], [5.036, 6.356, 8.021], [2.518, 6.357, 8.02], [2.52, 3.728, 8.021], [0.0, 3.725, 8.02], [1.259, 1.264, 8.81], [3.776, 1.264, 8.807], [3.777, 6.768, 9.587], [1.26, 6.768, 9.587], [3.778, 3.313, 9.587], [1.26, 3.314, 9.586], [5.038, 1.264, 10.995], [2.52, 1.263, 10.992], [2.52, 5.04, 11.172], [5.037, 5.04, 11.172], [3.779, 6.973, 12.409], [1.261, 6.973, 12.409], [3.779, 3.107, 12.409], [1.261, 3.107, 12.409], [2.52, 1.263, 13.807], [2.521, 5.04, 13.803], [5.038, 1.263, 13.807], [5.038, 5.04, 13.802], [1.262, 6.928, 15.169], [1.262, 3.151, 15.169], [3.779, 6.928, 15.169], [3.779, 3.151, 15.169], [5.038, 5.04, 16.531], [5.038, 1.263, 16.535], [2.52, 5.04, 16.53], [2.521, 1.263, 16.536]]}}, {"contact_face": "(100)", "contact_strains_percent": [-6.3, -6.3], "area_angstrom2": 25.4, "formula": "C80Rh28", "electron_barrier_eV": 4.22, "hole_barrier_eV": 1.08, "interface_energy_J_per_m2": 2.66, "k_mesh": [6, 6, 1], "largest_force_eV_per_angstrom": 0.316, "relaxation_settled": true, "thickest_mixed_layer_angstrom": 0.0, "contact_atoms": 28, "contact_atoms_over_3.6_angstrom_from_the_semiconductors": 20, "structure_from_the_learned_potential": {"lattice_angstrom": [[5.035, 0.0, 0.0], [0.0, 5.035, 0.0], [2.507, -1.247, 32.182]], "species": ["Rh", "Rh", "Rh", "Rh", "Rh", "Rh", "Rh", "Rh", "C", "C", "C", "C", "C", "C", "C", "C", "C", "C", "C", "C", "C", "C", "C", "C", "C", "C", "C", "C", "C", "C", "C", "C", "C", "C", "C", "C", "C", "C", "C", "C", "C", "C", "C", "C", "C", "C", "C", "C", "C", "C", "C", "C", "C", "C", "C", "C", "C", "C", "C", "C", "C", "C", "C", "C", "C", "C", "C", "C", "C", "C", "C", "C", "C", "C", "C", "C", "C", "C", "C", "C", "C", "C", "C", "C", "C", "C", "C", "C", "Rh", "Rh", "Rh", "Rh", "Rh", "Rh", "Rh", "Rh", "Rh", "Rh", "Rh", "Rh", "Rh", "Rh", "Rh", "Rh", "Rh", "Rh", "Rh", "Rh"], "cartesian_positions_angstrom": [[2.521, 2.516, -11.653], [0.003, -0.002, -11.653], [0.003, 2.516, -11.653], [2.521, -0.002, -11.653], [3.781, 1.257, -9.551], [3.781, 3.775, -9.551], [1.263, 1.256, -9.552], [1.263, 3.774, -9.551], [3.779, -0.001, -7.988], [3.777, 2.517, -7.989], [1.261, -0.002, -7.99], [1.262, 2.512, -7.989], [5.04, -0.005, -7.14], [2.518, 2.527, -7.135], [2.519, 5.036, -7.135], [0.003, 2.512, -7.138], [5.035, 3.772, -6.237], [2.519, 3.778, -6.227], [2.517, 1.265, -6.224], [0.004, 1.25, -6.233], [3.78, 1.256, -5.345], [1.26, 3.773, -5.345], [3.777, 3.776, -5.343], [1.256, 1.258, -5.346], [1.26, 5.034, -4.448], [1.25, 2.516, -4.444], [3.784, 5.032, -4.451], [3.777, 2.516, -4.453], [2.518, 2.518, -3.561], [2.518, 0.0, -3.561], [0.0, 2.518, -3.561], [0.0, 0.0, -3.561], [2.518, 3.777, -2.67], [2.518, 1.259, -2.67], [0.0, 3.777, -2.67], [0.0, 1.259, -2.67], [3.777, 1.259, -1.78], [3.777, 3.777, -1.78], [1.259, 1.259, -1.78], [1.259, 3.777, -1.78], [3.777, 2.518, -0.89], [3.777, 5.036, -0.89], [1.259, 2.518, -0.89], [1.259, 5.036, -0.89], [0.0, 0.0, 0.0], [0.0, 2.518, 0.0], [2.518, 0.0, 0.0], [2.518, 2.518, 0.0], [0.0, 1.259, 0.89], [0.0, 3.777, 0.89], [2.518, 1.259, 0.89], [2.518, 3.777, 0.89], [1.259, 3.777, 1.78], [1.259, 1.259, 1.78], [3.777, 3.777, 1.78], [3.777, 1.259, 1.78], [1.259, 0.0, 2.67], [1.259, 2.518, 2.67], [3.777, 0.0, 2.67], [3.777, 2.518, 2.67], [2.518, 2.518, 3.561], [2.518, 0.0, 3.561], [5.036, 2.518, 3.561], [5.036, 0.0, 3.561], [5.035, 3.774, 4.447], [2.515, 1.259, 4.446], [2.517, 3.778, 4.449], [-0.001, 1.26, 4.442], [1.258, 3.778, 5.334], [3.776, 3.775, 5.334], [1.255, 1.259, 5.336], [3.777, 1.263, 5.334], [3.776, 2.519, 6.226], [1.255, 2.519, 6.223], [3.775, 0.0, 6.222], [1.258, 0.0, 6.226], [5.035, 2.514, 7.113], [5.034, -0.004, 7.113], [2.514, 2.521, 7.108], [2.515, 0.004, 7.11], [5.036, 3.773, 8.021], [5.032, 1.257, 8.021], [2.519, 3.781, 8.018], [2.517, 1.263, 8.02], [3.776, 3.782, 8.871], [3.775, 1.266, 8.872], [1.257, 1.265, 8.87], [1.261, 3.786, 8.87], [3.778, 0.004, 10.434], [3.778, 2.522, 10.434], [1.26, 2.523, 10.433], [1.26, 0.005, 10.434], [5.034, 3.785, 12.531], [2.516, 1.267, 12.531], [2.516, 3.785, 12.531], [5.034, 1.267, 12.531], [1.256, 0.008, 14.525], [1.256, 2.526, 14.525], [3.774, 0.008, 14.525], [3.774, 2.526, 14.525], [5.031, 3.786, 16.53], [5.031, 1.268, 16.53], [2.514, 3.786, 16.53], [2.514, 1.268, 16.53], [3.771, 2.528, 18.535], [3.771, 0.01, 18.535], [1.253, 2.528, 18.535], [1.253, 0.01, 18.535]]}, "structure_relaxed_in_r2scan": {"lattice_angstrom": [[5.035, 0.0, 0.0], [0.0, 5.035, 0.0], [2.519, -1.26, 32.33]], "species": ["Rh", "Rh", "Rh", "Rh", "Rh", "Rh", "Rh", "Rh", "C", "C", "C", "C", "C", "C", "C", "C", "C", "C", "C", "C", "C", "C", "C", "C", "C", "C", "C", "C", "C", "C", "C", "C", "C", "C", "C", "C", "C", "C", "C", "C", "C", "C", "C", "C", "C", "C", "C", "C", "C", "C", "C", "C", "C", "C", "C", "C", "C", "C", "C", "C", "C", "C", "C", "C", "C", "C", "C", "C", "C", "C", "C", "C", "C", "C", "C", "C", "C", "C", "C", "C", "C", "C", "C", "C", "C", "C", "C", "C", "Rh", "Rh", "Rh", "Rh", "Rh", "Rh", "Rh", "Rh", "Rh", "Rh", "Rh", "Rh", "Rh", "Rh", "Rh", "Rh", "Rh", "Rh", "Rh", "Rh"], "cartesian_positions_angstrom": [[2.516, 2.516, -11.686], [-0.001, -0.002, -11.686], [-0.001, 2.516, -11.686], [2.517, -0.001, -11.686], [3.775, 1.257, -9.584], [3.775, 3.775, -9.584], [1.257, 1.258, -9.585], [1.258, 3.776, -9.584], [3.772, -0.003, -7.99], [3.775, 2.516, -7.991], [1.258, -0.0, -7.992], [1.258, 2.516, -7.991], [5.034, -0.003, -7.141], [2.517, 2.52, -7.139], [2.514, 5.033, -7.137], [-0.002, 2.511, -7.139], [5.032, 3.772, -6.229], [2.518, 3.776, -6.226], [2.513, 1.259, -6.232], [0.001, 1.254, -6.232], [3.778, 1.258, -5.348], [1.258, 3.776, -5.341], [3.774, 3.774, -5.341], [1.254, 1.258, -5.34], [1.256, 5.035, -4.449], [1.264, 2.516, -4.45], [3.774, 5.036, -4.452], [3.777, 2.515, -4.452], [2.518, 2.518, -3.561], [2.518, 0.0, -3.561], [0.0, 2.518, -3.561], [0.0, 0.0, -3.561], [2.518, 3.777, -2.67], [2.518, 1.259, -2.67], [0.0, 3.777, -2.67], [0.0, 1.259, -2.67], [3.777, 1.259, -1.78], [3.777, 3.777, -1.78], [1.259, 1.259, -1.78], [1.259, 3.777, -1.78], [3.777, 2.518, -0.89], [3.777, 5.036, -0.89], [1.259, 2.518, -0.89], [1.259, 5.036, -0.89], [0.0, 0.0, 0.0], [0.0, 2.518, 0.0], [2.518, 0.0, 0.0], [2.518, 2.518, 0.0], [0.0, 1.259, 0.89], [0.0, 3.777, 0.89], [2.518, 1.259, 0.89], [2.518, 3.777, 0.89], [1.259, 3.777, 1.78], [1.259, 1.259, 1.78], [3.777, 3.777, 1.78], [3.777, 1.259, 1.78], [1.259, 0.0, 2.67], [1.259, 2.518, 2.67], [3.777, 0.0, 2.67], [3.777, 2.518, 2.67], [2.518, 2.518, 3.561], [2.518, 0.0, 3.561], [5.036, 2.518, 3.561], [5.036, 0.0, 3.561], [5.035, 3.776, 4.454], [2.518, 1.257, 4.455], [2.517, 3.778, 4.455], [-0.001, 1.26, 4.453], [1.258, 3.774, 5.344], [3.776, 3.771, 5.344], [1.258, 1.26, 5.343], [3.778, 1.262, 5.345], [3.778, 2.518, 6.238], [1.256, 2.517, 6.236], [3.776, -0.002, 6.229], [1.258, -0.0, 6.23], [5.034, 2.515, 7.124], [5.035, -0.004, 7.118], [2.518, 2.519, 7.122], [2.517, 0.002, 7.117], [5.033, 3.774, 8.034], [5.037, 1.255, 8.034], [2.517, 3.781, 8.032], [2.52, 1.258, 8.033], [3.775, 3.77, 8.887], [3.778, 1.253, 8.887], [1.26, 1.252, 8.886], [1.258, 3.77, 8.886], [3.776, -0.006, 10.48], [3.776, 2.512, 10.48], [1.259, 2.512, 10.479], [1.259, -0.006, 10.48], [5.036, 3.773, 12.578], [2.518, 1.255, 12.578], [2.518, 3.773, 12.578], [5.036, 1.255, 12.578], [1.258, -0.003, 14.584], [1.258, 2.515, 14.584], [3.776, -0.003, 14.584], [3.776, 2.515, 14.584], [5.035, 3.774, 16.61], [5.035, 1.256, 16.61], [2.517, 3.774, 16.61], [2.517, 1.256, 16.61], [3.776, 2.516, 18.636], [3.776, -0.002, 18.636], [1.258, 2.516, 18.636], [1.258, -0.002, 18.636]]}}, {"contact_face": "(311)", "contact_strains_percent": [-1.1, -6.3], "area_angstrom2": 44.4, "formula": "C135Rh43", "electron_barrier_eV": 4.29, "hole_barrier_eV": 1.0, "interface_energy_J_per_m2": 3.85, "k_mesh": [6, 4, 1], "largest_force_eV_per_angstrom": 0.24, "relaxation_settled": true, "thickest_mixed_layer_angstrom": 0.0, "contact_atoms": 43, "contact_atoms_over_3.6_angstrom_from_the_semiconductors": 28, "structure_from_the_learned_potential": {"lattice_angstrom": [[2.518, 5.035, 0.0], [-7.553, 2.518, 0.0], [-0.975, -1.773, 30.722]], "species": ["Rh", "Rh", "Rh", "Rh", "Rh", "Rh", "Rh", "Rh", "Rh", "Rh", "Rh", "C", "C", "C", "C", "C", "C", "C", "C", "C", "C", "C", "C", "C", "C", "C", "C", "C", "C", "C", "C", "C", "C", "C", "C", "C", "C", "C", "C", "C", "C", "C", "C", "C", "C", "C", "C", "C", "C", "C", "C", "C", "C", "C", "C", "C", "C", "C", "C", "C", "C", "C", "C", "C", "C", "C", "C", "C", "C", "C", "C", "C", "C", "C", "C", "C", "C", "C", "C", "C", "C", "C", "C", "C", "C", "C", "C", "C", "C", "C", "C", "C", "C", "C", "C", "C", "C", "C", "C", "C", "C", "C", "C", "C", "C", "C", "C", "C", "C", "C", "C", "C", "C", "C", "C", "C", "C", "C", "C", "C", "C", "C", "C", "C", "C", "C", "C", "C", "C", "C", "C", "C", "C", "C", "C", "C", "C", "C", "C", "C", "C", "C", "C", "C", "C", "C", "Rh", "Rh", "Rh", "Rh", "Rh", "Rh", "Rh", "Rh", "Rh", "Rh", "Rh", "Rh", "Rh", "Rh", "Rh", "Rh", "Rh", "Rh", "Rh", "Rh", "Rh", "Rh", "Rh", "Rh", "Rh", "Rh", "Rh", "Rh", "Rh", "Rh", "Rh", "Rh"], "cartesian_positions_angstrom": [[-2.466, 1.381, -11.405], [0.202, 2.057, -11.293], [-4.868, 5.126, -11.097], [-2.366, 5.701, -11.123], [-6.508, 2.46, -9.949], [-1.425, 3.421, -9.913], [-3.979, 2.899, -9.901], [-1.192, 0.955, -9.371], [1.215, 2.89, -8.7], [-1.181, 5.517, -8.647], [-3.756, 5.28, -8.629], [-1.293, 2.501, -8.031], [-3.811, 2.412, -7.97], [-6.301, 2.292, -7.967], [1.267, 4.79, -7.869], [-2.547, 2.545, -7.166], [-0.095, 2.54, -7.141], [-5.057, 2.505, -7.141], [-5.057, 5.059, -7.11], [-5.012, 7.488, -7.103], [-2.488, 5.078, -7.098], [0.062, 5.033, -7.067], [-5.065, 3.784, -6.275], [0.007, 1.252, -6.273], [-2.511, 3.803, -6.264], [-2.495, 1.274, -6.226], [-0.049, 3.778, -6.223], [-2.516, 6.292, -6.207], [-5.033, 6.266, -6.186], [-3.784, 3.79, -5.368], [-6.308, 3.786, -5.354], [-1.252, 1.27, -5.345], [-1.274, 3.776, -5.328], [-3.77, 1.261, -5.336], [1.244, 3.775, -5.327], [-3.776, 6.287, -5.311], [1.257, 5.045, -4.446], [-3.772, 5.033, -4.446], [-3.772, 2.522, -4.459], [-6.292, 2.523, -4.449], [1.251, 2.522, -4.451], [-1.256, 5.036, -4.441], [-1.262, 2.518, -4.442], [0.0, 0.0, -3.561], [0.0, 2.518, -3.561], [-5.036, 2.518, -3.561], [-5.036, 5.036, -3.561], [0.0, 5.036, -3.561], [-2.518, 2.518, -3.561], [-2.518, 5.036, -3.561], [0.0, 1.259, -2.67], [0.0, 3.777, -2.67], [-5.036, 3.777, -2.67], [-5.036, 6.294, -2.67], [-2.518, 1.259, -2.67], [-2.518, 3.777, -2.67], [-2.518, 6.294, -2.67], [-3.777, 6.294, -1.78], [-6.294, 3.777, -1.78], [-3.777, 1.259, -1.78], [-3.777, 3.777, -1.78], [1.259, 3.777, -1.78], [-1.259, 1.259, -1.78], [-1.259, 3.777, -1.78], [-6.294, 2.518, -0.89], [1.259, 2.518, -0.89], [-3.777, 2.518, -0.89], [-3.777, 5.036, -0.89], [1.259, 5.036, -0.89], [-1.259, 2.518, -0.89], [-1.259, 5.036, -0.89], [-2.518, 5.036, 0.0], [-5.036, 2.518, 0.0], [0.0, 5.036, 0.0], [-2.518, 2.518, 0.0], [-5.036, 5.036, 0.0], [0.0, 0.0, 0.0], [0.0, 2.518, 0.0], [-2.518, 6.294, 0.89], [-5.036, 3.777, 0.89], [-2.518, 1.259, 0.89], [-2.518, 3.777, 0.89], [-5.036, 6.294, 0.89], [0.0, 1.259, 0.89], [0.0, 3.777, 0.89], [-1.259, 3.777, 1.78], [-3.777, 1.259, 1.78], [1.259, 3.777, 1.78], [-1.259, 1.259, 1.78], [-3.777, 3.777, 1.78], [-3.777, 6.294, 1.78], [-6.294, 3.777, 1.78], [-1.259, 5.036, 2.67], [-3.777, 2.518, 2.67], [1.259, 5.036, 2.67], [-1.259, 2.518, 2.67], [-3.777, 5.036, 2.67], [-6.294, 2.518, 2.67], [1.259, 2.518, 2.67], [0.0, 2.518, 3.561], [0.0, 5.036, 3.561], [-5.036, 5.036, 3.561], [0.0, 0.0, 3.561], [-2.518, 2.518, 3.561], [-2.518, 5.036, 3.561], [-5.036, 2.518, 3.561], [-2.51, 1.261, 4.444], [0.011, 1.261, 4.452], [-5.044, 3.777, 4.446], [-2.512, 6.291, 4.451], [-5.031, 6.294, 4.454], [-0.004, 3.773, 4.46], [-2.521, 3.781, 4.458], [-3.76, 1.257, 5.336], [1.253, 3.779, 5.338], [-3.783, 3.779, 5.33], [-6.29, 3.787, 5.356], [-3.771, 6.288, 5.342], [-1.257, 1.262, 5.333], [-1.264, 3.762, 5.363], [-6.294, 2.518, 6.207], [-3.754, 2.521, 6.204], [1.234, 5.041, 6.205], [-3.789, 5.026, 6.239], [-1.268, 5.035, 6.24], [-1.253, 2.501, 6.264], [-6.282, 5.046, 6.255], [2.452, 5.04, 7.07], [-4.97, 2.514, 7.072], [-2.544, 5.048, 7.134], [-0.003, 5.04, 7.142], [-2.523, 2.516, 7.154], [0.024, 2.498, 7.151], [-5.031, 5.024, 7.164], [-2.573, 6.335, 7.969], [0.037, 1.21, 7.984], [-5.074, 6.343, 8.009], [-2.549, 1.255, 8.012], [-4.989, 3.706, 8.034], [-2.511, 3.792, 8.068], [0.007, 3.778, 8.065], [-3.79, 6.727, 8.734], [-6.281, 3.321, 8.749], [-1.244, 3.808, 8.91], [1.268, 3.752, 8.918], [-3.75, 3.801, 8.93], [-1.342, 1.609, 9.557], [-1.328, 5.901, 9.582], [-6.47, 4.666, 10.25], [-3.905, 5.392, 10.246], [-3.402, 3.055, 10.838], [1.658, 4.509, 10.839], [-0.88, 3.725, 11.06], [-5.813, 2.481, 11.379], [-2.616, 0.964, 12.14], [-2.549, 5.233, 12.42], [-0.109, 1.478, 12.448], [-5.1, 4.749, 12.449], [-1.857, 3.03, 13.57], [-4.369, 2.483, 13.532], [0.634, 3.799, 13.431], [-4.389, 6.88, 13.686], [-3.682, 4.652, 14.773], [-6.204, 4.093, 14.748], [-1.152, 5.305, 14.658], [-1.156, 0.853, 14.808], [-5.474, 6.225, 16.02], [-0.435, 3.109, 15.87], [-2.962, 6.897, 15.93], [-2.956, 2.436, 15.91], [0.278, 5.267, 17.128], [-2.251, 4.667, 17.047], [0.285, 0.922, 17.121], [-4.759, 4.03, 17.173], [-4.055, 1.835, 18.284], [-4.031, 6.234, 18.327], [-1.542, 2.457, 18.254], [0.977, 3.052, 18.448]]}, "structure_relaxed_in_r2scan": {"lattice_angstrom": [[2.518, 5.035, 0.0], [-7.553, 2.518, 0.0], [-1.09, -1.719, 30.727]], "species": ["Rh", "Rh", "Rh", "Rh", "Rh", "Rh", "Rh", "Rh", "Rh", "Rh", "Rh", "C", "C", "C", "C", "C", "C", "C", "C", "C", "C", "C", "C", "C", "C", "C", "C", "C", "C", "C", "C", "C", "C", "C", "C", "C", "C", "C", "C", "C", "C", "C", "C", "C", "C", "C", "C", "C", "C", "C", "C", "C", "C", "C", "C", "C", "C", "C", "C", "C", "C", "C", "C", "C", "C", "C", "C", "C", "C", "C", "C", "C", "C", "C", "C", "C", "C", "C", "C", "C", "C", "C", "C", "C", "C", "C", "C", "C", "C", "C", "C", "C", "C", "C", "C", "C", "C", "C", "C", "C", "C", "C", "C", "C", "C", "C", "C", "C", "C", "C", "C", "C", "C", "C", "C", "C", "C", "C", "C", "C", "C", "C", "C", "C", "C", "C", "C", "C", "C", "C", "C", "C", "C", "C", "C", "C", "C", "C", "C", "C", "C", "C", "C", "C", "C", "C", "Rh", "Rh", "Rh", "Rh", "Rh", "Rh", "Rh", "Rh", "Rh", "Rh", "Rh", "Rh", "Rh", "Rh", "Rh", "Rh", "Rh", "Rh", "Rh", "Rh", "Rh", "Rh", "Rh", "Rh", "Rh", "Rh", "Rh", "Rh", "Rh", "Rh", "Rh", "Rh"], "cartesian_positions_angstrom": [[-2.391, 1.343, -11.37], [0.254, 2.064, -11.297], [-4.783, 5.122, -11.122], [-2.282, 5.694, -11.175], [-6.498, 2.401, -9.964], [-1.451, 3.409, -9.905], [-3.991, 2.871, -9.925], [-1.118, 0.957, -9.356], [1.211, 2.879, -8.724], [-1.162, 5.507, -8.685], [-3.761, 5.257, -8.633], [-1.273, 2.478, -8.025], [-3.792, 2.42, -7.975], [-6.297, 2.272, -7.966], [1.258, 4.774, -7.864], [-2.526, 2.528, -7.165], [-0.076, 2.531, -7.142], [-5.042, 2.503, -7.148], [-5.06, 5.062, -7.122], [-5.009, 7.495, -7.1], [-2.468, 5.086, -7.11], [0.061, 5.014, -7.064], [-5.054, 3.787, -6.281], [0.01, 1.255, -6.261], [-2.507, 3.799, -6.271], [-2.492, 1.255, -6.22], [-0.044, 3.763, -6.22], [-2.501, 6.291, -6.208], [-5.032, 6.26, -6.19], [-3.779, 3.787, -5.372], [-6.296, 3.778, -5.36], [-1.248, 1.261, -5.34], [-1.272, 3.776, -5.334], [-3.761, 1.262, -5.332], [1.246, 3.77, -5.328], [-3.767, 6.286, -5.318], [1.258, 5.034, -4.448], [-3.776, 5.029, -4.453], [-3.771, 2.524, -4.462], [-6.294, 2.52, -4.453], [1.256, 2.513, -4.455], [-1.26, 5.034, -4.446], [-1.261, 2.518, -4.45], [0.0, 0.0, -3.561], [0.0, 2.518, -3.561], [-5.036, 2.518, -3.561], [-5.036, 5.036, -3.561], [0.0, 5.036, -3.561], [-2.518, 2.518, -3.561], [-2.518, 5.036, -3.561], [0.0, 1.259, -2.67], [0.0, 3.777, -2.67], [-5.036, 3.777, -2.67], [-5.036, 6.294, -2.67], [-2.518, 1.259, -2.67], [-2.518, 3.777, -2.67], [-2.518, 6.294, -2.67], [-3.777, 6.294, -1.78], [-6.294, 3.777, -1.78], [-3.777, 1.259, -1.78], [-3.777, 3.777, -1.78], [1.259, 3.777, -1.78], [-1.259, 1.259, -1.78], [-1.259, 3.777, -1.78], [-6.294, 2.518, -0.89], [1.259, 2.518, -0.89], [-3.777, 2.518, -0.89], [-3.777, 5.036, -0.89], [1.259, 5.036, -0.89], [-1.259, 2.518, -0.89], [-1.259, 5.036, -0.89], [-2.518, 5.036, 0.0], [-5.036, 2.518, 0.0], [0.0, 5.036, 0.0], [-2.518, 2.518, 0.0], [-5.036, 5.036, 0.0], [0.0, 0.0, 0.0], [0.0, 2.518, 0.0], [-2.518, 6.294, 0.89], [-5.036, 3.777, 0.89], [-2.518, 1.259, 0.89], [-2.518, 3.777, 0.89], [-5.036, 6.294, 0.89], [0.0, 1.259, 0.89], [0.0, 3.777, 0.89], [-1.259, 3.777, 1.78], [-3.777, 1.259, 1.78], [1.259, 3.777, 1.78], [-1.259, 1.259, 1.78], [-3.777, 3.777, 1.78], [-3.777, 6.294, 1.78], [-6.294, 3.777, 1.78], [-1.259, 5.036, 2.67], [-3.777, 2.518, 2.67], [1.259, 5.036, 2.67], [-1.259, 2.518, 2.67], [-3.777, 5.036, 2.67], [-6.294, 2.518, 2.67], [1.259, 2.518, 2.67], [0.0, 2.518, 3.561], [0.0, 5.036, 3.561], [-5.036, 5.036, 3.561], [0.0, 0.0, 3.561], [-2.518, 2.518, 3.561], [-2.518, 5.036, 3.561], [-5.036, 2.518, 3.561], [-2.516, 1.259, 4.446], [-0.004, 1.263, 4.451], [-5.034, 3.777, 4.449], [-2.517, 6.292, 4.45], [-5.039, 6.292, 4.45], [-0.004, 3.771, 4.456], [-2.512, 3.78, 4.454], [-3.767, 1.258, 5.336], [1.251, 3.776, 5.339], [-3.769, 3.779, 5.331], [-6.294, 3.778, 5.338], [-3.78, 6.292, 5.338], [-1.267, 1.263, 5.344], [-1.259, 3.773, 5.365], [-6.292, 2.519, 6.209], [-3.751, 2.522, 6.204], [1.23, 5.037, 6.211], [-3.782, 5.029, 6.233], [-1.268, 5.042, 6.247], [-1.249, 2.51, 6.268], [-6.285, 5.034, 6.243], [2.452, 5.04, 7.071], [-4.964, 2.517, 7.068], [-2.543, 5.051, 7.131], [-0.002, 5.044, 7.146], [-2.527, 2.512, 7.156], [0.029, 2.504, 7.158], [-5.028, 5.027, 7.149], [-2.577, 6.337, 7.952], [0.055, 1.209, 7.986], [-5.069, 6.339, 8.005], [-2.559, 1.251, 8.021], [-4.987, 3.718, 8.031], [-2.516, 3.791, 8.068], [0.017, 3.788, 8.07], [-3.774, 6.738, 8.718], [-6.273, 3.32, 8.739], [-1.24, 3.839, 8.915], [1.281, 3.745, 8.915], [-3.752, 3.814, 8.933], [-1.339, 1.555, 9.586], [-1.352, 5.937, 9.593], [-6.476, 4.677, 10.242], [-3.935, 5.409, 10.244], [-3.396, 3.082, 10.854], [1.658, 4.487, 10.885], [-0.878, 3.737, 11.052], [-5.834, 2.509, 11.351], [-2.668, 0.947, 12.149], [-2.587, 5.265, 12.409], [-0.152, 1.49, 12.412], [-5.142, 4.74, 12.424], [-1.904, 3.059, 13.534], [-4.411, 2.494, 13.548], [0.599, 3.796, 13.456], [-4.423, 6.888, 13.665], [-3.721, 4.664, 14.774], [-6.253, 4.1, 14.743], [-1.206, 5.326, 14.692], [-1.204, 0.875, 14.791], [-5.523, 6.248, 16.003], [-0.48, 3.123, 15.863], [-3.018, 6.908, 15.93], [-3.002, 2.466, 15.91], [0.227, 5.298, 17.101], [-2.302, 4.694, 17.086], [0.235, 0.948, 17.118], [-4.808, 4.05, 17.144], [-4.098, 1.856, 18.297], [-4.099, 6.289, 18.342], [-1.585, 2.481, 18.231], [0.919, 3.087, 18.423]]}}], "run_times": ["structure search with the learned potential PET-MAD, 5 runs (108 to 178 atoms): 728 to 1,343 s each on 16 vCPUs (AMD EPYC).", "r²SCAN relaxation in our DFT code, 4 runs (108 to 178 atoms): 148 to 330 s each on 16 vCPUs (AMD EPYC, Intel Xeon).", "r²SCAN single point in our DFT code (121 atoms): 326 s on 16 vCPUs (AMD EPYC).", "r²SCAN single point in our DFT code, 3 runs (108 to 178 atoms): 59 to 153 s each on 16 vCPUs (AMD EPYC)."]}